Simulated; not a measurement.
{"formula": "CaPdIn", "space_group": "P-62m", "property": "relaxed structure and formation energy", "method": {"name": "r²SCAN", "program": "dft", "known_error": "On alloys and other crystals with few anions or none in our tests, it missed measured formation enthalpies by 0.05 eV per atom and volumes by 1.5% on average. Its competing phases and elements may have used any of our builds. Put on one zero, their energies agreed within 0.13 meV per atom in nine of ten, but about one magnetic run in fifty ended in another state."}, "notes": ["The hull is built from a list of measured and predicted phases of these elements, in the same method. Most of those were relaxed by a learned potential and then loosely by DFT, which in a few left the potential's cell as it was.", "In our tests the cohesive energies of 22 transition metals missed by 0.4 eV per atom on average, and a compound carries its elements' errors in proportion.", "The states at the Fermi level are averaged over about 0.1 eV.", "A label such as Pd1 counts that element's sites, in the structure's order.", "The formation energy is relative to fcc Ca, fcc Pd (ferromagnetic in r²SCAN, unlike the real metal; the moments lower that metal by about 10 meV per Pd atom) and tetragonal In."], "structure": {"cell": {"a": 7.533, "c": 4.124}, "sites": [["Ca", "3f", 0.4085, 0, 0], ["Pd", "1a", 0, 0, 0], ["Pd", "2d", "1/3", "2/3", 0.5], ["In", "3g", 0.7462, 0, 0.5]], "relaxed_in": "r²SCAN", "before_relaxation": {"source": "a calculated one from the Alexandria database", "space_group": "P-62m", "cell": {"a": 7.707, "c": 4.008}, "sites": [["Ca", "3f", 0.4054, 0, 0], ["Pd", "1a", 0, 0, 0], ["Pd", "2d", "1/3", "2/3", 0.5], ["In", "3g", 0.7409, 0, 0.5]]}}, "values": {"formation_energy_eV_per_atom": -0.747, "energy_above_hull_meV_per_atom": 23, "cohesive_energy_eV_per_atom": 3.61, "band_gap_eV": 0.0, "states_at_fermi_level_per_eV_per_atom": 0.59, "unenhanced_sommerfeld_coefficient_mJ_per_K2_per_mol_of_atoms": 1.4, "density_g_per_cm3": 6.42, "volume_Å3_per_atom": 22.52, "magnetic_order": "none", "dimensions_of_bonding": 3, "is_polar": false, "nearest_neighbours_Å": {"Pd–In": 2.81, "Ca–Pd": 3.07}, "neighbours": {"Ca": "5 Pd (4 at 3.07 and 1 at 3.08 Å) and 6 In (2 at 3.27 and 4 at 3.39 Å)", "Pd1": "6 In at 2.81 Å and 3 Ca at 3.08 Å", "Pd2": "3 In at 2.86 Å and 6 Ca at 3.07 Å", "In": "4 Pd (2 at 2.81 and 2 at 2.86 Å), 6 Ca (2 at 3.27 and 4 at 3.39 Å) and 2 In at 3.31 Å"}, "shortest_distances_of_other_pairs_Å": {"Ca–Ca": 3.95}, "lowest_mixture_of_other_formulas": [{"formula": "Ca2Pd2In", "space_group": "C2/c", "share_of_atoms": 0.556, "formation_energy_eV_per_atom": -0.768, "structure_is_from": "the Materials Project"}, {"formula": "CaPdIn2", "space_group": "Cmcm", "share_of_atoms": 0.444, "formation_energy_eV_per_atom": -0.715, "structure_is_from": "the Materials Project"}], "energy_above_that_mixture_meV_per_atom": -3}, "notes_on_the_results": {"notes": ["DFT reaches this structure both by itself and after a learned potential has taken the relaxation's first steps. No distortion of lower symmetry was looked for, except any that an order of spins or orbitals brings, so the crystal may be unstable against one.", "The crystal lies 23 meV per atom above another structure of this formula, one from the Materials Project in space group Pnma. That structure has a formation energy of −0.771 eV per atom and 22.6 Å³ per atom, and is listed with 12 atoms in its primitive cell. On its own mesh of k-points, that structure's gap is zero in r²SCAN. The Materials Project or the COD lists a sample in that space group.", "No lower state came from starting with parallel or opposed spins."]}, "run_times": {"relaxation_and_ground_state": ["The learned potential PET-MAD, first guess at the structure, which DFT may not use (9 atoms): 11 s on 4 vCPUs (AMD EPYC).", "r²SCAN single point, 11 runs (9 atoms): from 12 s (225 k-points, light settings) to 28 s (225 k-points, spin-polarised, light settings) on 4 vCPUs (AMD EPYC), summing to 3.4 min.", "r²SCAN single point, 3 runs (18 atoms, spin-polarised, light settings): from 12 s (5×5×5 k-mesh) to 19 s (162 k-points) on 16 vCPUs (AMD EPYC), summing to 47 s.", "r²SCAN relaxation, 3 runs (9 atoms): from 15 s (112 k-points, 4 steps) to 34 s (250 k-points, 7 steps) on 4 vCPUs (AMD EPYC), summing to 81 s.", "r²SCAN single point with band energies (9 atoms, 270 k-points, bands at 120 k-points): 18 s on 16 vCPUs (AMD EPYC).", "Together these used 37 vCPU-minutes."]}}